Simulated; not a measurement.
{"formula": "Sc5CoAu4", "space_group": "P4/mmm", "property": "magnetic ground state among collinear orders", "method": {"name": "r²SCAN", "program": "dft", "known_error": "On metals of V to Ni other than oxides and halides in our tests, it told rightly whether a magnet has a net moment or is an antiferromagnet in 82 of 96, made strong magnets' net moments 14% too large on average, and gave moments to 13 of 22 that have no magnetic order. Its competing phases and elements may have used any of our builds. Put on one zero, their energies agreed within 0.13 meV per atom in nine of ten, but about one magnetic run in fifty ended in another state."}, "notes": ["The moments are spins alone, and a site's is that within a sphere whose radius is about 0.4 of its atom's shortest bond.", "A label such as Sc3 counts that element's sites, in the structure's order.", "The values with spin–orbit coupling rest on a further run, with no atom moved and the spins started along c. All the others leave it out.", "r²SCAN puts the magnetic metals Cr, Fe and Co too low in energy beside many of their compounds, so one that has been made can seem unstable, most of all where that element is among its competing phases.", "Plain r²SCAN's moments in the antiferromagnetic metals that we tested were about right where the measured ones are large, but 1 to 2 μB too high where those are about 2 μB or less. Plain r²SCAN also gives moments, small or large, to many metals that have no magnetic order."], "caution": "Some of these results are doubtful; see the notes after them.", "values": {"magnetic_order": "antiferromagnetic", "kind_of_order_is_decided_in_this_method": true, "net_moment_μB_per_formula_unit": 0.0, "site_moments_μB": {"Sc3": [0.19, -0.19], "Co": [1.53, -1.53]}, "with_spin_orbit": {"sizes_of_spin_moments_μB": {"Sc": {"from": 0.0, "to": 0.18}, "Co": 1.54}}, "without_it_on_the_same_k_points": {"sizes_of_spin_moments_μB": {"Sc": {"from": 0.0, "to": 0.18}, "Co": 1.54}}, "list_of_orders": [{"order": "the ground state's order (spins opposed in none of the Co–Co pairs at 3.33 Å and all at 16.83 Å)", "energy_meV_per_magnetic_atom": -5.5}, {"order": "spins opposed in none of the Co–Co pairs at 3.33 Å and half at 16.83 Å", "energy_meV_per_magnetic_atom": -2.6}, {"order": "parallel spins", "energy_meV_per_magnetic_atom": 0}, {"order": "spins opposed in 1/4 of the Co–Co pairs at 3.33 Å and none at 16.83 Å", "energy_meV_per_magnetic_atom": 71}, {"order": "spins opposed in all of the Co–Co pairs at 3.33 Å and all at 16.83 Å", "energy_meV_per_magnetic_atom": 174}]}, "structure": {"cell": {"a": 3.326, "c": 16.881}, "sites": [["Sc", "1a", 0, 0, 0], ["Sc", "2g", 0, 0, 0.2053], ["Sc", "2g", 0, 0, 0.4106], ["Co", "1d", 0.5, 0.5, 0.5], ["Au", "2h", 0.5, 0.5, 0.1027], ["Au", "2h", 0.5, 0.5, 0.3079]], "relaxed_in": "r²SCAN", "starting_structure": "a calculated one from the Alexandria database"}, "ground_state": {"method": "r²SCAN", "program": "dft", "energy_above_hull_meV_per_atom": 11}, "notes_on_the_results": {"notes": ["By their coarse meshes of k-points, the list's energies can be several meV off.", "Spins are parallel out to 16.63 Å, and opposed in all of the Co–Co pairs at 16.88 Å and in none at 16.96 Å. The spins form alternating (001) layers, 16.9 Å apart.", "This is the lowest state found from ten collinear starts. The list's distances and energies, per Co, are from rougher runs with fewer k-points, on the structure relaxed from parallel spins. With the two compared states relaxed and with the full k-points, this state lies 11.1 meV per Co below parallel spins. The list leaves out further states, from +82 up."]}}